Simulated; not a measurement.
{"formula": "BaAgScF6", "space_group": "P-31c", "property": "band gap", "method": {"name": "HSE06, without phonons or spin–orbit coupling, but for the values that name the coupling", "program": "dft", "known_error": "In our tests on ten ionic halides to which it gave 4 to 6 eV, HSE06 was 1.1 to 2.6 eV narrower than the measured band gap."}, "structure": {"cell": {"a": 5.916, "c": 10.698}, "sites": [["Ag", "2c", "1/3", "2/3", 0.25], ["Ba", "2b", 0, 0, 0], ["Sc", "2d", "2/3", "1/3", 0.25], ["F", "12i", 0.0542, 0.3837, 0.6423]], "relaxed_in": "r²SCAN", "starting_structure": "a calculated one from the Alexandria database"}, "values": {"band_gap_eV": 5.23, "gap_type": "direct", "valence_top_at": "Γ", "conduction_bottom_at": "Γ", "least_direct_gap_eV": 5.23, "band_gap_with_spin_orbit_eV": 5.14}, "ground_state": {"method": "r²SCAN", "program": "dft", "energy_above_hull_meV_per_atom": 68, "band_gap_eV": 3.7, "magnetic_order": "none"}, "notes_on_the_results": {"notes": ["The gap with spin–orbit coupling is HSE06's, less the 0.09 eV that the coupling takes from the gap in r²SCAN on this structure."]}, "run_times": {"this_property": ["HSE06 single point (18 atoms, 32 k-points): 17 s on 16 vCPUs (AMD EPYC).", "r²SCAN+SOC single point with band energies (18 atoms, 48 k-points, with a search for the band edges over many further k-points): 17 s on 16 vCPUs (AMD EPYC).", "Together these used 9.1 vCPU-minutes.", "Of these, the runs added for a study of the band edges with spin–orbit coupling (methods run: r²SCAN+SOC) used 4.5 vCPU-minutes.", "A calculation may also rest on runs that weren't added for it."]}}